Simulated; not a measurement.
{"formula": "ScRhF6", "space_group": "R-3", "property": "point defect", "of": {"defect": "F vacancy"}, "method": {"name": "HSE06 supercell at one k-point, with the atoms held where r²SCAN left them after a search in PBEsol, and corrected for its size", "program": "VASP 6.6.1, with our DFT code for the band gap and the permittivities, and pydefect 0.10.1 for the correction", "known_error": "Seven anion vacancies' levels were 0.5 eV from measured ones on average."}, "notes": ["Charges from +1 to −1 were calculated, in a supercell of 64 atoms whose images lie 10.2 Å apart. There, at one k-point, VASP relaxed seven defect structures with PBEsol, and then, with r²SCAN, the best at each charge that the defect held. A relaxation stops, often at its first step in the second functional, once it is predicted to gain under 4 meV more in the first or 8 meV in the second, and that gain is counted. One that runs out of steps may have up to 50 meV left. The size correction (after Kumagai and Oba) uses a static permittivity of 6.0 to 6.7 by axis.", "The remaining notes are on the crystal's structure and ground state.", "In our tests on compounds of Rh, Ir, Pd, Pt or Au with oxygen or a halogen, the gap in r²SCAN was typically 30 to 50% narrower than HSE06's, which may itself be too wide."], "caution": "Some of these results are doubtful; see the notes after them.", "values": {"host_band_gap_eV": 4.32, "stable_charges": [1, 0, -1], "transition_levels": [{"charges": "+1/0", "above_valence_band_eV": 1.63, "below_conduction_band_eV": 2.69}, {"charges": "0/-1", "above_valence_band_eV": 4.05, "below_conduction_band_eV": 0.27}]}, "structure": {"cell": {"a": 5.121, "c": 13.945}, "sites": [["Sc", "3a", 0, 0, 0], ["Rh", "3b", 0, 0, 0.5], ["F", "18f", 0.0053, 0.3712, 0.2494]], "relaxed_in": "r²SCAN", "starting_structure": "a calculated one, made by putting other elements into a structure from the Materials Project or the Crystallography Open Database and relaxing it with the learned potential PET-OMat"}, "ground_state": {"method": "r²SCAN", "program": "our DFT code", "energy_above_hull_meV_per_atom": 22, "magnetic_order": "none"}, "notes_on_the_results": {"notes": ["VASP then ran HSE06 on three of the defect's structures and on the perfect cell, with the atoms held. Those are the states that were stable in r²SCAN or might become so, and the hybrid hasn't tested any other charge. The valence-band top is the perfect cell's highest level, moved by r²SCAN's step from its k-point to the true top, and the gap of 4.3 eV is HSE06's by our DFT code.", "As the Fermi level rises through the gap, the defect's charge goes from +1 to 0, then −1. (+1/0) lies 1.63 eV above the valence-band top and 2.69 eV below the conduction-band bottom. (0/−1) lies 4.05 eV above the valence-band top and 0.27 eV below the conduction-band bottom.", "Counting from the valence-band top, the study from r²SCAN's energies, in the same gap, has (+1/0) at 1.63 eV; (0/−1) at 3.68 eV.", "At a charge of +1, its nearest Rh (at first 1.97 Å away) moves about 0.1 Å outwards, and its nearest Sc (at first 2.02 Å away) moves about 0.4 Å outwards. At a charge of 0, with one unpaired electron and 92% of the atoms' spin on one Rh, its nearest Rh (at first 1.97 Å away) moves about 0.1 Å inwards, and its nearest Sc (at first 2.02 Å away) moves about 0.3 Å outwards. At a charge of −1, its nearest Rh (at first 1.97 Å away) moves about 0.55 Å inwards, and its nearest Sc (at first 2.02 Å away) moves about 0.3 Å inwards.", "In the study in r²SCAN, the last electron at a charge of −1 is bound hardly more deeply, if at all, than one that traps itself in the perfect crystal, which gains 1.33 eV with its self-interaction avoided. So it may belong or pass to the host, and that charge may not be stable. In such a compound of Rh, HSE06's gap may be too wide as well as too narrow, and the levels' depths err with it."]}, "run_times": {"this_property": ["Our DFT code, r²SCAN single point (8 atoms, 98 k-points): 6 s on 4 vCPUs (Intel Xeon).", "Our DFT code, HSE06 single point with band energies (8 atoms, 98 k-points, bands at 3 k-points): 28 s on 16 vCPUs (Intel Xeon).", "Our DFT code, r²SCAN single point with band energies (8 atoms, 6×6×6 k-mesh, bands at 4 k-points): 6 s on 4 vCPUs (Intel Xeon).", "Our DFT code, r²SCAN DFPT Γ-point phonons, permittivity and Born charges with their ground state (8 atoms, 162 k-points, 648-point k-mesh for the field's response in a reduced basis): 2.9 min on 16 vCPUs (Intel Xeon).", "pydefect, finite-size charge corrections, 8 runs: 1 to 3 s each on 4 vCPUs (AMD EPYC), summing to 17 s.", "Its runs, timed or not, include those on the perfect crystal, and the semilocal search for the defect's structures."]}}